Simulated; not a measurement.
{"formula": "U2AuSb4", "space_group": "P-4m2", "property": "Bader charges", "method": {"name": "r²SCAN+rVV10, with Bader's analysis of the density", "program": "our DFT code", "known_error": "In our tests on over 100 crystals, our DFT code's and VASP's mean charges of an element differed by 0.01 e in the median, and by about 0.3 e at most, in perchlorates, where our DFT code's match a calculation with all the electrons."}, "notes": ["Sites are numbered by element in the order of the structure's list, and are given only where an element's atoms differ by 0.05 e or more.", "A Bader charge is not an oxidation state: in a salt it's usually smaller, and in an alloy it also counts how the atoms share the space.", "Our own script averages the atoms' charges, and gives any maximum of the density on a bond between two like atoms of a non-metal or metalloid to those atoms.", "Electrons between the atoms, as in an electride, count as an atom's unless the density has a maximum there.", "The values leave out spin–orbit coupling.", "The remaining notes are on the crystal's structure and ground state.", "A partly filled 5f shell has several states in r²SCAN, and a calculation can end in one that is up to 0.1 eV per atom above the lowest, with another gap and another ranking of the magnetic orders. In our tests, r²SCAN's volumes for metals with moments on uranium ran from 4% too small to 7% too large.", "DFT can miss strong correlation in the 5f bands of uranium, so the real states at the Fermi level may be quite different.", "r²SCAN+rVV10 can give a metal moments that are too large, or that the real one lacks, and can choose the wrong order."], "caution": "The crystal's structure or ground state is in some doubt; see the notes after the results.", "values": {"mean_charges_e": {"U": 1.52, "Au": -0.96, "Sb": -0.52}, "charges_of_unlike_sites_e": {"Sb1": -0.54, "Sb2": -0.48, "Sb3": -0.53}, "mean_basin_volumes_Å3": {"U": 22.5, "Au": 24.7, "Sb": 28.9}}, "structure": {"cell": {"a": 4.381, "c": 9.665}, "sites": [["U", "2g", 0, 0.5, 0.245], ["Au", "1a", 0, 0, 0], ["Sb", "1c", 0.5, 0.5, 0.5], ["Sb", "1d", 0, 0, 0.5], ["Sb", "2g", 0, 0.5, 0.8321]], "relaxed_in": "r²SCAN+rVV10", "starting_structure": "a calculated one from the Alexandria database"}, "ground_state": {"method": "r²SCAN+rVV10", "program": "our DFT code", "energy_above_hull_meV_per_atom": 0, "magnetic_order": "antiferromagnetic"}, "notes_on_the_results": {"notes": ["The remaining notes are on the crystal's structure and ground state.", "The ground state's moments on uranium are the spins alone, without the orbital moments that spin–orbit coupling brings. The real moments on uranium, and their order, may be quite different, and in many such metals they vanish.", "Spin–orbit coupling takes the ground state's density of states at the Fermi level from 0.56 to 0.22 per eV per atom. So large a change may come from a sharp peak, and is then unreliable."]}, "run_times": {"this_property": ["Our DFT code, r²SCAN+rVV10 single point with Bader charges (7 atoms, 486 k-points, spin-polarised): 3.5 min on 16 vCPUs (Intel Xeon)."]}}